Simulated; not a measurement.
{"formula": "V5FeRu6", "space_group": "Cmmm", "property": "Mössbauer parameters", "of": {"nucleus": "99Ru"}, "method": {"name": "r²SCAN", "program": "dft", "known_error": "In our tests its isomer shifts missed 11 measured ones by 0.06 mm/s on average, of a range of 1.9."}, "notes": ["The parameters are for atoms at rest. Velocities are for the γ ray of 89.4 keV. The coupling is eQVzz, for the excited level's tabulated quadrupole moment Q of +231 mb (Stone, IAEA, INDC(NDS)-0833, 2021). A site's number counts its element's sites in the structure's order.", "The hyperfine field rests on the calculated magnetic order, leaves out its orbital and dipolar parts, which can be as large, and isn't given as a value. In our tests on two oxides, with parallel spins, it was 0.9 and 2.9 times the measured one.", "The isomer shift is against Ru metal, from the density at the nucleus by a straight line that is fitted to the measured shifts of 11 sites. Four of those are complex ions, which we calculated in salts of our own choice. We haven't compared this nucleus's calculated couplings with measured ones.", "The gradients are those of the magnetic state, whose order, uneven filling of the orbitals or slight distortion can give a site a gradient or an asymmetry that the structure's symmetry forbids.", "The remaining notes are on the crystal's structure and ground state.", "r²SCAN puts the magnetic metals Cr, Fe and Co too low in energy beside many of their compounds, so one that has been made can seem unstable, most of all where that element is among its competing phases.", "r²SCAN can give a metal moments that are too large, or that the real one lacks, and can choose the wrong order."], "caution": "The crystal's structure or ground state is in some doubt; see the notes after the results.", "structure": {"cell": {"a": 4.228, "b": 12.679, "c": 5.98}, "sites": [["V", "2a", 0, 0, 0], ["V", "4i", 0, 0.3335, 0], ["V", "4j", 0, 0.338, 0.5], ["Fe", "2d", 0, 0, 0.5], ["Ru", "4l", 0, 0.5, 0.2478], ["Ru", "8n", 0, 0.1691, 0.2515]], "relaxed_in": "r²SCAN", "starting_structure": "a calculated one from the Alexandria database"}, "values": {"sites": {"Ru1": {"isomer_shift_mm_per_s": 0.03, "quadrupole_coupling_mm_per_s": 0.18, "Vzz_1e21_V_per_m2": 2.34, "asymmetry": 0.26, "Vzz_axis": "along b", "contact_hyperfine_field_T": null}, "Ru2": {"isomer_shift_mm_per_s": 0.04, "quadrupole_coupling_mm_per_s": -0.1, "Vzz_1e21_V_per_m2": -1.24, "asymmetry": 0.06, "Vzz_axis": "towards a neighbouring Fe", "contact_hyperfine_field_T": null}}, "mean_isomer_shift_mm_per_s": 0.04}, "ground_state": {"method": "r²SCAN", "program": "dft", "energy_above_hull_meV_per_atom": 14, "magnetic_order": "ferrimagnetic", "kind_of_order_is_decided_in_this_method": false}, "notes_on_the_results": {"notes": ["At Ru1 the calculation gives a contact hyperfine field of −15.4 T, counted as positive along the crystal's net spin moment.", "At Ru2 the calculation gives a contact hyperfine field of −4.7 T, counted as positive along the crystal's net spin moment.", "By Löwdin's projections, Ru1's d orbitals hold 7.39 electrons, and dxy + dx²−y² − (dxz + dyz)/2 − dz² is +0.05, with z along the axis of Vzz; Ru2's d orbitals hold 7.37 electrons, and dxy + dx²−y² − (dxz + dyz)/2 − dz² is −0.03, with z along the axis of Vzz. These counts move charge from anions to cations, so they compare only between sites with like neighbours, and to about 0.03 electron. A positive imbalance makes Vzz more positive, but uneven p orbitals, which aren't counted, often outweigh it.", "The remaining notes are on the crystal's structure and ground state.", "The magnetic order is undecided, since the lowest states are too close to rank with confidence."]}, "run_times": {"this_property": ["r²SCAN single point with electric field gradients, 2 runs (12 atoms, spin-polarised): 39 s (540 k-points) and 82 s (1,152 k-points) on 16 vCPUs (AMD EPYC).", "r²SCAN single point (12 atoms, 576 k-points, spin-polarised): 36 s on 16 vCPUs (AMD EPYC).", "Together these used 42 vCPU-minutes."]}}